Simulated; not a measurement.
{"formula": "Sr5Cr2N6", "space_group": "C2/c", "property": "band gap", "method": {"name": "HSE06, without phonons or spin–orbit coupling", "program": "dft", "known_error": "In our tests on 44 magnetic insulators of 3d metals, HSE06 missed the measured gap, mostly an edge of absorption, by 0.7 eV on average, and was usually too wide."}, "notes": ["HSE06 can open a false gap in a magnetic chalcogenide, pnictide or intermetallic compound of V, Cr, Fe, Co or Ni that is really a metal, or make a real gap far too wide: in one of our tests three times the measured one.", "Coordinates of k are in the reciprocal axes of the conventional cell.", "The remaining notes are on the crystal's structure and ground state.", "r²SCAN can choose the wrong magnetic order, or give one to a crystal that really has none."], "caution": "The crystal's structure or ground state is in some doubt; see the notes after the results.", "structure": {"cell": {"a": 10.252, "b": 6.514, "c": 13.527, "beta": 101.35}, "sites": [["Sr", "4e", 0, 0.1128, 0.25], ["Sr", "8f", 0.0684, 0.2348, 0.9969], ["Sr", "8f", 0.1583, 0.4159, 0.7161], ["Cr", "8f", 0.2246, 0.3628, 0.4277], ["N", "8f", 0.0636, 0.4477, 0.3724], ["N", "8f", 0.1509, 0.0483, 0.6427], ["N", "8f", 0.2234, 0.0668, 0.436]], "relaxed_in": "r²SCAN", "starting_structure": "a calculated one from the Materials Project"}, "values": {"band_gap_eV": 1.43, "gap_type": "direct", "valence_top_at": "zone-boundary point k = (1, 0, 0)", "conduction_bottom_at": "zone-boundary point k = (1, 0, 0)", "least_direct_gap_eV": 1.43}, "ground_state": {"method": "r²SCAN", "program": "dft", "energy_above_hull_meV_per_atom": 67, "band_gap_eV": 0.23, "magnetic_order": "antiferromagnetic"}, "notes_on_the_results": {"notes": ["The remaining notes are on the crystal's structure and ground state.", "Calculated moments can open a gap as narrow as this crystal's in one that is really a metal, as r²SCAN's do in TaSe₂, though a real gap may also be wider."]}, "run_times": {"this_property": ["HSE06 single point with band energies (26 atoms, 24 k-points, bands at 5 k-points, spin-polarised): 2.1 min on 16 vCPUs (AMD EPYC)."]}}